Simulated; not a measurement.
{"formula": "MgPdF6", "space_group": "R-3", "property": "point defect", "of": {"defect": "F vacancy"}, "method": {"name": "r²SCAN supercell at one k-point, searched from several starting structures in PBEsol, corrected for its size, and set against HSE06's band edges", "program": "VASP 6.6.1, with our DFT code for the band edges and the permittivity, and pydefect 0.10.1 for the correction", "known_error": "Seven anion vacancies' levels were 0.6 eV from measured ones on average; formation energies were 0.5 eV off for Schottky and Frenkel pairs, nearly all in halides, and a like calculation of neutral oxygen vacancies was 0.8 eV off."}, "notes": ["Charges from +1 to −1 were calculated, in a supercell of 64 atoms whose images lie 9.9 Å apart. There, at one mean-value k-point, away from Γ, VASP relaxed six defect structures with PBEsol, and then, with r²SCAN, the best at each charge that the defect held. A relaxation stops, often at its first step in the second functional, once it is predicted to gain under 4 meV more in the first or 8 meV in the second, and that gain is counted. One that runs out of steps may have up to 50 meV left. The size correction (after Kumagai and Oba) uses a static permittivity of 4.8 to 5.5 by axis.", "The remaining notes are on the crystal's structure and ground state.", "In our tests on compounds of Rh, Ir, Pd, Pt or Au with oxygen or a halogen, the gap in r²SCAN was typically 30 to 50% narrower than HSE06's, which may itself be too wide."], "caution": "Some of these results are doubtful; see the notes after them.", "structure": {"cell": {"a": 4.953, "c": 13.546}, "sites": [["Mg", "3a", 0, 0, 0], ["Pd", "3b", 0, 0, 0.5], ["F", "18f", 0.009, 0.3634, 0.2488]], "relaxed_in": "r²SCAN", "starting_structure": "a measured one from the Crystallography Open Database"}, "values": {"stable_charges": null, "transition_levels": null, "formation_energy_with_fermi_level_at_valence_band_top_eV": null, "formation_energy_with_fermi_level_in_mid_gap_eV": null}, "ground_state": {"method": "r²SCAN", "program": "our DFT code", "energy_above_hull_meV_per_atom": 0, "magnetic_order": "none"}, "notes_on_the_results": {"notes": ["The band edges are HSE06's, by our DFT code, 4.2 eV apart. Aligned by the mean electrostatic potential, HSE06's valence-band top lies 1.29 eV below r²SCAN's, and its conduction-band bottom 0.54 eV above r²SCAN's, whose gap is 2.38 eV with the supercell's settings. Unless it is said below, a deep level stays put while those edges move, so its depth changes by that edge's shift.", "The defect's levels aren't settled, since at a charge of 0 a run didn't finish or didn't settle.", "The study goes on without counting those runs of the defect, so none of the numbers below is settled. As the Fermi level rises through the gap, the defect's charge goes from +1 to 0, then −1. (+1/0) lies 1.45 eV above the valence-band top and 2.77 eV below the conduction-band bottom. (0/−1) lies 4.11 eV above the valence-band top and 0.11 eV below the conduction-band bottom. A missing state could only deepen the donor level.", "At a charge of +1, its nearest Pd (at first 1.91 Å away) moves about 0.1 Å outwards, and its nearest Mg (at first 1.99 Å away) moves about 0.35 Å outwards. At a charge of 0, with one unpaired electron and 73% of the atoms' spin on one Pd, its nearest Pd (at first 1.91 Å away) moves by under 0.05 Å on average, and its nearest Mg (at first 1.99 Å away) moves about 0.3 Å outwards. At a charge of −1, its nearest Pd (at first 1.91 Å away) moves about 0.1 Å inwards, and its nearest Mg (at first 1.99 Å away) moves about 0.2 Å outwards.", "Formation energy, not settled: 1.41 eV with the Fermi level in mid-gap (−0.04 eV at the valence-band top and 1.30 eV at the conduction-band bottom), under the conditions of growth that favour the defect most, with a chemical potential, counted from the element at 0 K, of −1.43 eV for F, in equilibrium with solid MgF₂ from the Materials Project and solid PdF₃ from our own calculations. Under the conditions that favour it least, it costs 0.34 eV more. Where the energy is below zero, the defect would form until it had moved the Fermi level.", "At a charge of +1 the defect can capture an electron from the conduction-band bottom, which frees 2.77 eV. Its luminescence isn't settled, since its levels aren't, so these numbers are only for information. The atoms then move, by 1.7 amu^½ Å in mass-weighted distance, and give 0.94 eV to phonons, so the emission peaks at 1.83 eV. Of that relaxation, 0.31 eV is the correction for the cell's size, mostly for the ions' polarisation beyond it. The motion and its forces are only those within the cell. By the forces that set off that motion, the phonons' mean energy is 72 meV, and so the Huang–Rhys factor is 13. That makes the band 0.61 eV wide at half its height in the cold, and 0.65 eV at 300 K. The two states' parabolas cross 0.90 eV up, which is the classical barrier to capture without light. Any error in HSE06's gap passes into these energies.", "At a charge of 0 at least one starting structure didn't settle, or rearranged the whole cell, and is left out. (0/−1) lies inside r²SCAN's own conduction band, and is in the gap only if it really stays put while that edge moves to HSE06's."]}, "run_times": {"this_property": ["Our DFT code, r²SCAN single point (8 atoms, 100 k-points): 6 s on 4 vCPUs (AMD EPYC).", "Our DFT code, HSE06 single point with band energies (8 atoms, 100 k-points, bands at 1 k-point): 28 s on 16 vCPUs (AMD EPYC).", "Our DFT code, r²SCAN single point with band energies (8 atoms, 6×6×6 k-mesh, bands at 4 k-points): 6 s on 4 vCPUs (AMD EPYC).", "Our DFT code, r²SCAN DFPT Γ-point phonons, permittivity and Born charges with their ground state (8 atoms, 196 k-points, further k-points of its own for the field's response): 15 s on 16 vCPUs (AMD EPYC).", "pydefect, finite-size charge corrections, 7 runs: 2 to 3 s each on 4 vCPUs, summing to 19 s.", "Its runs, timed or not, include those on the perfect crystal, and any on an element, but not those behind its hull of competing phases."]}}